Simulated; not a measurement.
{"material": "amorphous Si₈₇B₁₃ oxynitride with 31% N", "family": "silicate glasses and oxynitrides", "design": {"base": "Si", "second": "B", "second_percent": 13, "third": null, "third_percent": 0, "fourth": null, "fourth_percent": 0, "nitrogen": 31}, "nominal_atomic_percent": {"B": 4.86, "N": 19.41, "O": 43.21, "Si": 32.52}, "method": "One cell of this glass, which learned potentials quenched from the melt and DFT then relaxed. One cell's values scatter about the glass's. Springs kept the hot anions from pairing. So fast a quench leaves more disorder than a real glass has, and the composition may really crystallise or unmix. VASP then calculated the cells in r²SCAN+rVV10 at one k-point, without spin. A learned potential proposes how the ions follow a strain or a field, and directions in which it slides are pinned. That can leave one cell's modulus a fifth too high. The moduli are Voigt's averages, an upper bound. Neighbours are counted within 1.32 times the cation's usual distance to its three nearest anions, and their means are over the cations. The mean bond length averages each kind of bond's median. The formation energy is from the elements' crystals and molecules, with no correction. The electrons' responses are plain r²SCAN's. The spectrum is of independent electrons on a finer mesh, with the empty bands raised by HSE06's shift. Tauc's line is fitted where α is 30,000 to 200,000 per cm, and no gap is given where it ends well below the cells' lowest transitions. The index is at 633 nm, from ε∞ in a finite field, with that spectrum's dispersion.", "check_against_measurements": {"summary": "Against measurements on dense films and bulk glasses of oxides and oxynitrides, this method's mean error, and its root-mean-square error in a change, were: density 1% low and 5% (45 cases); Young's modulus 18% low and 21% (29 cases); index 1% high and 3% (34 cases); dielectric constant κ 3% low and 37% (76 cases); Tauc gap 13% low and 23% (31 cases, and 1 with no value). Over amorphous materials of all sorts, they were 1% high and 2% for 50 bond lengths, and 1% high and 13% for 53 coordination numbers. No formation energy or thermal conductivity was compared.", "properties": {"density": {"bar": "met", "least_change_taken_as_resolved": "12%"}, "Young's modulus": {"bar": "missed, with an error in a change of 21% (23% among films), against a bar of 11% and 64% for predicting no change", "least_change_taken_as_resolved": "26%"}, "refractive index": {"bar": "missed, with an error in a change of 4.1% among films, against a bar of 3.5% and 19% for predicting no change", "least_change_taken_as_resolved": "7%"}, "dielectric constant κ": {"bar": "missed, with an error in a change of 37% (45% among films), against a bar of 15% and 90% for predicting no change", "least_change_taken_as_resolved": "57%"}, "Tauc gap": {"bar": "missed, with an error in a change of 23%, against a bar of 9% and 39% for predicting no change", "least_change_taken_as_resolved": "26%"}, "mean bond length": {"bar": "missed, with an error in a change of 2.7% among films, against a bar of 2% and 22% for predicting no change", "least_change_taken_as_resolved": "4%"}, "mean coordination number": {"bar": "missed, with an error in a change of 13% (15% among films), against a bar of 10% and 69% for predicting no change", "least_change_taken_as_resolved": "17%"}}}, "caution": "Some of these results are doubtful; see the notes after them.", "atoms_in_the_cell": {"B": 5, "N": 19, "O": 43, "Si": 32}, "density_g_per_cm3": 2.498, "youngs_modulus_gpa": 114.484, "mean_coordination": 3.892, "mean_bond_length_angstrom": 1.64, "formation_energy_ev_per_atom": -2.24, "static_dielectric_constant": 4.854, "refractive_index": 1.638, "tauc_gap_ev": 5.995, "bulk_modulus_gpa": 80.689, "shear_modulus_gpa": 45.303, "electronic_dielectric_constant": 2.639, "hse06_gap_between_levels_at_gamma_ev": 4.724, "failures": [], "structure_from_the_learned_potential": {"cubic_cell_side_angstrom": 10.839, "positions_angstrom": {"B": [[3.549, 7.189, 3.159], [10.159, 9.353, 1.372], [1.784, 5.26, 6.466], [3.241, 0.832, 1.682], [3.865, 1.389, 4.173]], "N": [[3.769, 3.147, 9.575], [1.491, 0.358, 4.647], [6.09, 8.198, 8.449], [5.037, 8.888, 0.068], [4.746, 4.438, 5.827], [8.761, 9.162, 8.235], [0.327, 2.311, 5.729], [7.307, 9.21, 1.795], [4.388, 0.386, 5.195], [2.222, 3.948, 6.91], [0.325, 5.219, 6.539], [3.746, 7.485, 1.788], [1.442, 6.082, 1.312], [3.931, 0.149, 8.986], [10.127, 10.568, 6.764], [6.586, 10.303, 9.791], [3.099, 2.52, 4.699], [2.581, 6.273, 5.878], [8.514, 1.176, 8.617]], "O": [[8.043, 6.319, 8.449], [7.127, 0.046, 6.523], [1.696, 1.373, 9.471], [7.065, 4.821, 4.602], [10.189, 4.309, 1.422], [6.131, 4.71, 9.58], [2.011, 0.423, 7.025], [0.361, 7.551, 5.067], [4.93, 9.454, 2.903], [7.788, 7.951, 10.476], [10.671, 2.934, 8.191], [3.771, 8.598, 8.371], [3.913, 1.137, 2.856], [7.154, 4.202, 7.164], [10.674, 6.075, 10.289], [8.338, 6.55, 2.97], [0.036, 8.658, 0.433], [4.3, 2.173, 7.179], [0.967, 9.747, 8.742], [7.421, 8.685, 4.133], [2.25, 7.524, 10.334], [2.546, 9.041, 5.933], [2.748, 1.876, 0.969], [7.697, 1.353, 0.415], [6.052, 1.958, 9.136], [6.377, 2.348, 5.426], [10.055, 2.065, 10.613], [9.298, 2.076, 2.37], [3.916, 5.361, 0.136], [9.798, 8.697, 2.526], [1.343, 3.785, 10.598], [2.525, 7.886, 3.712], [4.348, 6.323, 3.849], [10.713, 7.67, 7.476], [8.944, 6.382, 5.561], [5.017, 7.137, 6.283], [9.838, 10.65, 1.114], [0.806, 2.876, 3.136], [6.679, 0.313, 3.909], [9.502, 4.325, 3.913], [8.557, 3.837, 9.339], [4.207, 5.896, 8.447], [3.114, 10.363, 1.297]], "Si": [[6.75, 9.097, 0.192], [6.487, 9.704, 3.217], [8.48, 10.718, 7.479], [10.139, 3.409, 2.747], [7.186, 0.983, 9.739], [4.169, 9.089, 1.479], [4.507, 4.757, 9.598], [3.587, 3.249, 6.202], [0.763, 7.259, 0.14], [4.502, 1.805, 8.753], [2.969, 6.549, 0.648], [0.529, 3.551, 6.895], [5.011, 9.486, 9.238], [4.742, 7.365, 7.887], [2.365, 2.567, 10.385], [8.289, 8.172, 2.82], [4.235, 6.007, 5.444], [7.459, 4.806, 8.647], [6.382, 3.94, 5.776], [9.46, 2.503, 9.156], [7.698, 7.888, 8.833], [0.5, 0.652, 6.086], [2.843, 10.589, 5.615], [10.392, 6.687, 6.204], [0.486, 4.936, 0.488], [8.464, 5.54, 4.242], [2.197, 0.026, 8.708], [10.463, 9.222, 7.887], [1.954, 7.713, 5.19], [6.161, 0.742, 5.385], [9.227, 1.298, 0.949], [1.452, 2.123, 4.403]]}}, "structure_relaxed_by_dft": {"cubic_cell_side_angstrom": 10.822, "positions_angstrom": {"B": [[3.543, 7.172, 3.154], [10.155, 9.341, 1.378], [1.779, 5.253, 6.473], [3.222, 0.834, 1.676], [3.874, 1.401, 4.155]], "N": [[3.759, 3.146, 9.558], [1.487, 0.364, 4.635], [6.072, 8.194, 8.432], [5.028, 8.894, 0.084], [4.742, 4.431, 5.839], [8.746, 9.143, 8.216], [0.332, 2.321, 5.708], [7.313, 9.188, 1.797], [4.389, 0.381, 5.179], [2.213, 3.938, 6.915], [0.314, 5.215, 6.554], [3.743, 7.469, 1.787], [1.432, 6.073, 1.297], [3.925, 0.152, 8.978], [10.113, 10.562, 6.766], [6.586, 10.281, 9.776], [3.099, 2.509, 4.706], [2.57, 6.26, 5.87], [8.506, 1.175, 8.614]], "O": [[8.03, 6.307, 8.416], [7.102, 0.045, 6.529], [1.687, 1.377, 9.43], [7.053, 4.807, 4.586], [10.153, 4.313, 1.41], [6.12, 4.706, 9.543], [2.01, 0.411, 7.009], [0.346, 7.532, 5.063], [4.929, 9.432, 2.907], [7.771, 7.923, 10.454], [10.655, 2.912, 8.176], [3.754, 8.593, 8.358], [3.907, 1.152, 2.837], [7.174, 4.169, 7.143], [10.651, 6.078, 10.25], [8.333, 6.534, 2.957], [0.026, 8.643, 0.423], [4.307, 2.165, 7.174], [0.963, 9.731, 8.741], [7.427, 8.667, 4.14], [2.26, 7.523, 10.317], [2.534, 9.024, 5.925], [2.711, 1.868, 0.956], [7.691, 1.353, 0.423], [6.047, 1.954, 9.135], [6.371, 2.34, 5.402], [10.052, 2.062, 10.61], [9.287, 2.077, 2.385], [3.918, 5.352, 0.134], [9.807, 8.68, 2.538], [1.32, 3.784, 10.554], [2.515, 7.871, 3.704], [4.334, 6.299, 3.844], [10.704, 7.662, 7.476], [8.917, 6.378, 5.559], [5.014, 7.134, 6.267], [9.837, 10.64, 1.138], [0.815, 2.895, 3.12], [6.693, 0.309, 3.9], [9.504, 4.329, 3.918], [8.556, 3.838, 9.339], [4.185, 5.894, 8.428], [3.084, 10.34, 1.309]], "Si": [[6.744, 9.075, 0.198], [6.487, 9.681, 3.217], [8.46, 10.702, 7.475], [10.127, 3.416, 2.741], [7.18, 0.978, 9.732], [4.149, 9.076, 1.487], [4.494, 4.75, 9.574], [3.579, 3.24, 6.205], [0.765, 7.252, 0.121], [4.499, 1.802, 8.748], [2.967, 6.534, 0.653], [0.525, 3.547, 6.888], [4.993, 9.479, 9.234], [4.726, 7.363, 7.868], [2.348, 2.568, 10.356], [8.297, 8.158, 2.823], [4.226, 5.994, 5.442], [7.458, 4.791, 8.624], [6.371, 3.926, 5.763], [9.453, 2.497, 9.153], [7.683, 7.873, 8.809], [0.496, 0.661, 6.067], [2.843, 10.566, 5.586], [10.366, 6.675, 6.21], [0.47, 4.933, 0.473], [8.448, 5.533, 4.238], [2.197, 0.02, 8.688], [10.446, 9.212, 7.882], [1.941, 7.698, 5.181], [6.145, 0.732, 5.373], [9.22, 1.297, 0.962], [1.457, 2.127, 4.385]]}}, "notes_on_the_results": {"known_limit": "Over the 6 cells of amorphous Si₈₇B₁₃ oxynitride with 31% N, 6 of the 29 B atoms have only two neighbours. The learned potential's fast quench often leaves such atoms, so boron's coordination here, and the properties that depend on it, needn't be a real glass's."}, "run_times": ["melt and quench on the learned potential PET-MAD-S 1.6, 6 runs (96 to 102 atoms): 3,687 to 8,559 s each on 4 vCPUs (AMD EPYC, Intel Xeon).", "r²SCAN+rVV10 relaxation in VASP, 6 runs (96 to 102 atoms): 210 to 412 s each on 16 vCPUs (AMD EPYC, Intel Xeon).", "r²SCAN response to a field in VASP, 4 runs (99 to 102 atoms): 653 to 854 s each on 16 vCPUs (Intel Xeon).", "r²SCAN+rVV10 force constants in VASP, 4 runs (99 to 102 atoms): 347 to 502 s each on 16 vCPUs (AMD EPYC, Intel Xeon).", "r²SCAN+rVV10 elastic constants in VASP, 6 runs (96 to 102 atoms): 487 to 1,178 s each on 16 vCPUs (AMD EPYC, Intel Xeon).", "HSE06 levels in VASP, 4 runs (99 to 102 atoms): 84 to 120 s each on 16 vCPUs (Intel Xeon).", "r²SCAN optical spectrum in VASP, 4 runs (99 to 102 atoms): 360 to 635 s each on 16 vCPUs (AMD EPYC, Intel Xeon).", "r²SCAN response to a field in VASP (again, by damped steps, as the Born charges had missed their sum rule), 2 runs (99 atoms): 1,959 to 2,330 s each on 16 vCPUs (AMD EPYC)."]}